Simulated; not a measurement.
{"formula": "Ir4Zn", "space_group": "I4/m", "property": "Mössbauer parameters", "of": {"nucleus": "193Ir"}, "method": {"name": "r²SCAN", "program": "dft", "known_error": "These runs use's own PAW data, which differ from the ground state's."}, "notes": ["Spin–orbit coupling is left out, which can move the gradients at and beside Ir. In our tests it moved some heavy elements' by next to nothing, and Bi's in Bi₂Se₃ by over half."], "structure": {"cell": {"a": 6.039, "c": 3.851}, "sites": [["Ir", "8h", 0.1958, 0.3966, 0], ["Zn", "2a", 0, 0, 0]], "relaxed_in": "r²SCAN", "starting_structure": "a calculated one from the Alexandria database"}, "values": {"sites": {"Ir": {"isomer_shift_mm_per_s": -0.01, "quadrupole_splitting_mm_per_s": 1.24, "Vzz_1e21_V_per_m2": 7.37, "asymmetry": 0.75, "Vzz_axis": "at right angles to c"}}}, "ground_state": {"method": "r²SCAN", "program": "dft", "energy_above_hull_meV_per_atom": 29, "magnetic_order": "none"}, "notes_on_the_results": {"notes": ["The parameters are for atoms at rest. Velocities are for the γ ray of 73 keV. The splitting has the sign of eQVzz, for the ground level's tabulated quadrupole moment Q of +751 mb (Stone, IAEA, INDC(NDS)-0833, 2021).", "By Löwdin's projections in the DFT code, Ir's d orbitals hold 7.98 electrons, and dxy + dx²−y² − (dxz + dyz)/2 − dz² is −0.06, with z along the axis of Vzz. These counts move charge from anions to cations, so they compare only between sites with like neighbours, and to about 0.03 electron. A positive imbalance makes Vzz more positive, but uneven p orbitals, which aren't counted, often outweigh it.", "The isomer shift is against Ir metal, from the density at the nucleus by a straight line that is fitted to the measured shifts of 7 sites. So few sites make the known error itself unsure, and five of them are complex ions, which we calculated in salts of our own choice."]}, "run_times": {"this_property": ["r²SCAN single point with electric field gradients (5 atoms, 5,625 k-points): 54 s on 4 vCPUs (Intel Xeon).", "r²SCAN single point with electric field gradients on a coarser k-mesh as a check (5 atoms, 2,916 k-points): 18 s on 4 vCPUs (Intel Xeon).", "r²SCAN single point (5 atoms, 1,215 k-points): 14 s on 4 vCPUs (AMD EPYC).", "Together these used 5.7 vCPU-minutes."]}}